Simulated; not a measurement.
{"formula": "La2MgTiO6", "space_group": "P2_1/c", "property": "the band gap in LAK, TASK, mTASK or HLE17, semilocal stand-ins for a hybrid", "method": {"name": "a meta-GGA made for gaps, starting from the crystal as relaxed in r²SCAN", "program": "GPAW 26.7.0", "settings": {"functional": "HLE17"}, "run_in": "HLE17", "in_general": "Each meta-GGA is self-consistent on the ground state's structure and magnetic order, without spin–orbit coupling. In our tests against measured gaps, mean errors for s–p semiconductors and wide-gap insulators were: TASK +0.1 and −0.5 eV, mTASK +0.4 and +0.5, LAK −0.2 and −2.4, HLE17 −0.3 and −1.7, and r²SCAN −0.6 and −2.5. All were low for oxides with empty d shells, and TASK averaged −0.7 in oxides and fluorides. The tests of TASK, mTASK, LAK and HLE17 were in VASP. Here GPAW gives the levels, calling Libxc through a wrapper of our own, and our own scripts find the band edges. In GPAW's input, TASK's name is only a placeholder, in whose place that wrapper puts HLE17.", "caveats": ["HLE17's authors scaled its exchange and correlation empirically, partly to match semiconductors' measured band gaps, and this crystal may have been among those used."]}, "caution": "Some of these results are doubtful; see the notes after them.", "values": {"band_gap_in_HLE17_in_eV": 3.15, "excess_of_the_least_direct_gap_over_the_band_gap_in_HLE17_in_eV": 0}, "structure": {"cell": {"a": 5.558, "b": 5.588, "c": 9.624, "beta": 125.19}, "sites": [["La", "4e", 0.2562, 0.0323, 0.7495], ["Mg", "2a", 0, 0, 0], ["Ti", "2d", 0.5, 0, 0.5], ["O", "4e", 0.1795, 0.0172, 0.257], ["O", "4e", 0.2632, 0.7084, 0.0403], ["O", "4e", 0.3342, 0.221, 0.042]], "relaxed_in": "r²SCAN", "starting_structure": "a measured one from the Crystallography Open Database"}, "notes_on_the_results": {"notes": ["Band gap in HLE17, by GPAW, on the structure that r²SCAN gave: 3.15 eV, direct, at Γ.", "GPAW's PAW file for La is our own, made in PBEsol with 4s, 4p and 4d in the valence, since HLE17 contracts those shells, and the outer d and f levels depend on them. In HLE17 such files are untested against an all-electron program on any crystal. Where an edge lies in a flat f band, its place, and whether the gap is direct, are uncertain.", "HLE17's gap here is narrower than even r²SCAN's, probably at least in part because it pulls the empty f levels of La too low.", "Band gap in r²SCAN itself, by our DFT code in the ground state: 3.68 eV, direct, at Γ."], "on_the_method": {"caveats": ["HLE17's gap here is narrower than even r²SCAN's, probably at least in part because it pulls the empty f levels of La too low."]}}, "run_times": {"this_calculation": ["GPAW, HLE17 ground state and band-edge search, with the making of its PAW files (20 atoms, 36 k-points): 36 min on 16 vCPUs (AMD EPYC)."]}}